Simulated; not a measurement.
{"formula": "LuNi2B2C", "space_group": "I4/mmm", "property": "sound speeds, the Debye temperature, and rough estimates of the thermal conductivity", "method": {"name": "Christoffel's equation for sound, starting from the crystal as relaxed in r²SCAN+rVV10", "program": "dft", "run_in": "r²SCAN+rVV10", "by_quantity": ["Debye temperature, longitudinal speed of sound, transverse speed of sound: r²SCAN+rVV10, from the elastic constants"], "in_general": "The elastic constants, from strained cells in the ground state's own method, give the speeds and the Debye temperature. Cahill's model gives the conductivity of a glass, and Slack's formula a rough one for the crystal, with no scattering calculated and the anharmonicity guessed from Poisson's ratio. In our test on 51 measured crystals, with r²SCAN's elastic constants, Slack's was typically off by a factor of 2.6, either way. The ground state's own program gives the stresses. Our own scripts fit the elastic constants to them, and apply the published formulas."}, "structure": {"cell": {"a": 3.431, "c": 10.523}, "sites": [["Lu", "2a", 0, 0, 0], ["Ni", "4d", 0, 0.5, 0.25], ["B", "4e", 0, 0, 0.3587], ["C", "2b", 0, 0, 0.5]], "relaxed_in": "r²SCAN+rVV10", "starting_structure": "a calculated one from the Materials Project"}, "values": {"longitudinal_sound_speed_of_a_polycrystal_in_km/s": 6.06, "shear_sound_speed_of_a_polycrystal_in_km/s": 3.11, "Debye_mean_of_the_sound_speeds_in_km/s": 3.44, "highest_sound_speed_in_any_direction_in_km/s": 6.8, "lowest_sound_speed_in_any_direction_in_km/s": 2.67, "acoustic_impedance_of_a_polycrystal_in_MRayl": 53.0, "Debye_temperature_from_the_elastic_constants_in_K": 470, "least_lattice_thermal_conductivity_at_300_K_by_Cahill's_model_in_W/(m_K)": 1.21, "lattice_thermal_conductivity_at_300_K_by_Slack's_formula_in_W/(m_K)": null}, "notes_on_the_results": {"notes": ["Sound, from the elastic constants by the DFT code's r²SCAN+rVV10: in a polycrystal 6.06 km/s lengthwise and 3.11 in shear, from a bulk modulus of 208 GPa, a shear modulus of 84.8 GPa and a density of 8.74 g/cm³. Its acoustic impedance is 53.0 MRayl.", "The three waves' speeds in km/s are 5.95, 4.28 and 2.67 along a; 6.24, 2.67 and 2.67 along c. Over all directions they range from 2.67 to 6.80.", "Debye temperature: 470 K, from a mean speed of 3.44 km/s, which is over the single crystal's directions and weights the slowest waves most.", "Cahill's model gives 1.21 W/(m K) at 300 K for the conductivity that its lattice would have as a glass, which is roughly the least that it could have.", "In r²SCAN+rVV10 it is a metal, whose electrons carry and scatter heat, so Slack's estimate is left out."]}, "run_times": {"this_calculation": ["r²SCAN+rVV10 relaxation in a fixed cell for the elastic constants, 4 runs (6 atoms, 20×20×20 k-mesh): from 76 s to 4.7 min (both of those: 4 steps) on 16 vCPUs, summing to 9.7 min."]}}